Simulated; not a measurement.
{"formula": "Sc2Al", "space_group": "P6_3/mmc", "property": "optical response and colour of a metal", "method": {"name": "r²SCAN", "program": "dft", "known_error": "In our tests on 21 metals, its reflectance near 633 nm missed the measured one by 4 percentage points in the median, but by 19 to 28 in copper, TiN and AuAl₂, and in an earlier test by 38 in VN."}, "notes": ["The spectrum is that of independent particles, without local fields or spin–orbit coupling. The free electrons' damping isn't calculated, but taken as 0.1 eV. The transitions between bands are smeared by 0.1 eV, and their lifetimes, which would smooth peaks and dips, are left out.", "A reflectance is a flat surface's at normal incidence, and the colour is that of its mirror reflection in daylight. They and ε are means over polarisations. The film is free-standing and has that mean ε, and the sunlight is AM1.5G. The sphere is far smaller than the wavelength, and a value for a range is a mean over photon energy. The dip is the lowest clear local minimum from 390 to 750 nm, and its place is only rough.", "These are the figures of the magnetic order that is given, and can change much with that order. The plasma energy and colour can be far off if the moments are false.", "The lowest plasmon is taken as the first energy at which ε₁ rises through zero with an ε₂ under 2, or under 5 if that zero is sharp. The strongest peak of energy loss can lie far higher. Over 8 eV ε₁ often grazes zero, so the plasmon can be many eV wide, and another zero could have counted. Its energy hasn't been tested against measurement."], "caution": "The crystal's structure or ground state is in some doubt; see the notes after the results.", "values": {"unscreened_plasma_energy_of_free_electrons_eV": 2.96, "least_unscreened_plasma_energy_over_polarisations_eV": 2.67, "polarisation_of_plasmon_and_onset": "along c", "lowest_plasmon_eV": 13.82, "interband_onset_eV": null, "reflectance_percent": {"450 nm": 42, "550 nm": 45, "633 nm": 50, "650 nm": 51}, "permittivity_at_633_nm": {"ε1": -2.0, "ε2": 14}, "dip_in_reflectance": {"wavelength_nm": 460, "reflectance_percent": 41}, "interband_ε2": {"0.5 eV": 24, "0.75 eV": 24, "1 eV": 34, "1.25 eV": 34, "1.5 eV": 23, "2 eV": 13, "3 eV": 14, "5 eV": 5.3}, "plasmonic_quality_−ε1/ε2_at_633_nm": 0.14, "colour_CIELAB": {"L*": 73, "a*": 3, "b*": 3, "C*": 4}, "sunlight_absorbed_by_an_opaque_piece_percent": 47, "daylight_through_a_10_nm_film_percent": 34, "width_of_hyperbolic_range_eV": 0.0, "absorption_of_a_small_sphere_in_water_um2_per_um3": {"400 to 700 nm": 18, "700 to 1350 nm": 5.7}, "mean_interband_ε2_from_800_to_2500_nm": 28}, "structure": {"cell": {"a": 4.89, "c": 6.166}, "sites": [["Sc", "2a", 0, 0, 0], ["Sc", "2c", "1/3", "2/3", 0.25], ["Al", "2d", "1/3", "2/3", 0.75]], "relaxed_in": "r²SCAN", "starting_structure": "a calculated one from the Materials Project"}, "ground_state": {"method": "r²SCAN", "program": "dft", "energy_above_hull_meV_per_atom": 0, "magnetic_order": "ferromagnetic"}, "notes_on_the_results": {"notes": ["The free electrons' plasma energy is 2.96 eV (2.7 across c and 3.5 along c). The plasmon is given for light polarised along c, where the crystal conducts best. That polarisation's ε₁ first rises through zero at 1.90 eV, but with an ε₂ of 10 that is too damped to count as a plasmon. The lowest zero that is sharp, or has little loss, is the plasmon at 13.82 eV. By axis, the lowest plasmons are: 4.87 eV (a zero at 0.49 eV is too damped) across c and none under 8 eV (a zero at 1.90 eV is too damped) along c.", "Up to 8 eV, the mean ε₂ of the transitions between bands has local peaks of 36 at 1.1 eV, 15 at 2.9 eV and 9.7 at 6.2 eV. For light polarised along c, the ε₂ of the transitions between bands is already over 1 at 0.3 eV, the lowest energy that is looked at, so no onset is given. A clear window, in which it stays under 1 just above the plasmon, is looked for only where the plasmon lies under 5 eV.", "At 633 nm, by axis, ε is −3.5 + 17i across c and 0.80 + 9.7i along c. Depending on the polarisation, it reflects 55% across c and 40% along c, a contrast of 15 points.", "Between 0.5 and 5 eV, a small sphere of it in water absorbs with its most prominent peak at 4.71 eV, where its cross-section for each volume is 91 μm² per μm³ and ε is −1.8 + 4.5i for the polarisation that absorbs most. The sphere's plasmon needs ε₁ near −3.5 and a small ε₂.", "From 0.50 eV to 1.27 eV, ε₁ is negative for one polarisation and positive for another, and that is the widest of several such stretches. But to count as hyperbolic it has to be larger in size than ε₂ in both, and no such range is 0.05 eV wide. Within that stretch it comes nearest at 0.56 eV, where ε is 7.1 + 24i across c and −11 + 34i along c.", "The remaining notes are on the crystal's structure and ground state.", "DFT often gives a metal weak moments that the real one lacks, so this one's may not be real."]}, "run_times": {"this_property": ["r²SCAN single point with independent-particle optics (6 atoms, 800 k-points, 57 empty bands, spin-polarised): 13 min on 4 vCPUs (AMD EPYC)."]}}